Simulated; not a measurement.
{"series": "Capture at the levels of Ta_In in zinc-blende InP", "what_changes": "the charge", "about": "These values are gathered from the members' own records, and the series may have further members that aren't given here. A pair of members is compared in the methods that have both. The methods disagree on it if two put it in opposite orders, each by more than any stated margin, and it's otherwise too close to tell if one is within that margin. Signs are counted likewise. A percentage is null where the mean size is within the margin. Agreement between methods doesn't show that they're right.", "quantities": [{"quantity": "the level above the valence band, in eV", "methods_and_checks": ["DFT, in supercells of 120 to 224 sites, with the screened hybrid HSE06, r²SCAN with 1/ε∞ of exact exchange (DD-r²SCAN), the middle-range hybrid HISS and plain r²SCAN. Each has its own band edges and its own curves, along the line between the two charges' minima. A small v is a vacancy. HSE06's levels passed their lab check, missing 55 measured ones, mostly in Si, Ge and GaN, by 0.13 eV on average (10% of the gap), while HISS's and r²SCAN's failed it. HSE06's differences within a host missed by 0.14 eV, nearly their own mean size, its only three in oxides were about 0.4 eV too shallow, and no gate oxide or silicon nitride was checked."], "members": [{"member": "(+2/+1)", "HSE06": 0.55, "DD-r²SCAN": 0.57, "HISS": 0.57}, {"member": "(+1/0)", "DD-r²SCAN": 0.92, "HISS": 1.03, "r²SCAN": 0.72}]}, {"quantity": "the mean of the two charges' relaxation energies, in eV", "methods_and_checks": ["DFT, in supercells of 120 to 224 sites, with the screened hybrid HSE06, r²SCAN with 1/ε∞ of exact exchange (DD-r²SCAN), the middle-range hybrid HISS and plain r²SCAN. Each has its own band edges and its own curves, along the line between the two charges' minima. A small v is a vacancy. These missed their lab check: 20 in HSE06, mostly in GaN, were too large by 0.17 eV on average (53% of their mean), as an offset and not a factor, though changes within a host were good to 28%."], "members": [{"member": "(+2/+1)", "HISS": 0.18, "r²SCAN": 0.13}, {"member": "(+1/0)", "HSE06": 0.12, "DD-r²SCAN": 0.13, "HISS": 0.14, "r²SCAN": 0.11}]}, {"quantity": "the classical barrier to capturing an electron, in eV, where the level is in the gap and the curves give one under 2.5", "methods_and_checks": ["DFT, in supercells of 120 to 224 sites, with the screened hybrid HSE06, r²SCAN with 1/ε∞ of exact exchange (DD-r²SCAN), the middle-range hybrid HISS and plain r²SCAN. Each has its own band edges and its own curves, along the line between the two charges' minima. A small v is a vacancy. These missed their lab check: half of 16 in HSE06 were 0.12 to 2.3 eV where the measured activation energy is under 0.09, so a high one doesn't show that the real capture is slow."], "members": [{"member": "(+2/+1)", "note": "HSE06's, DD-r²SCAN's, HISS's and r²SCAN's rest on an extended curve."}, {"member": "(+1/0)", "r²SCAN": 0.09}]}, {"quantity": "the classical barrier to capturing a hole, in eV, where the level is in the gap and the curves give one under 2.5", "methods_and_checks": ["DFT, in supercells of 120 to 224 sites, with the screened hybrid HSE06, r²SCAN with 1/ε∞ of exact exchange (DD-r²SCAN), the middle-range hybrid HISS and plain r²SCAN. Each has its own band edges and its own curves, along the line between the two charges' minima. A small v is a vacancy. These missed their lab check: half of 16 in HSE06 were 0.12 to 2.3 eV where the measured activation energy is under 0.09, so a high one doesn't show that the real capture is slow."], "members": [{"member": "(+2/+1)"}, {"member": "(+1/0)", "note": "HSE06's, DD-r²SCAN's, HISS's and r²SCAN's rest on an extended curve."}]}]}